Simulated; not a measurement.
{"formula": "RuBi4", "space_group": "P4/nbm", "property": "plasma frequency and Fermi velocity", "method": {"name": "r²SCAN+rVV10", "program": "The DFT code and BoltzTraP2 26.3.1", "known_error": "In our tests on 28 metals, its plasma frequencies missed the measured ones by 13% in the median and were mostly too high, most of all in the magnets Fe and FeSn, at 1.7 and 2.6 times the measured."}, "notes": ["BoltzTraP2 interpolated the bands from 1320 irreducible k-points. The sums over the Fermi surface are at 300 K, without spin–orbit coupling. The plasma frequency is Drude's, unscreened. All electrons are taken to have one mean free path λ, which isn't calculated. Correlations that make electrons heavier are left out."], "values": {"plasma_frequency_eV": 3.55, "rms_fermi_velocity_1e5_m_per_s": 5.0, "resistivity_times_mean_free_path_1e-16_ohm_m2": 21.2, "lowest_plasma_frequency_eV": 3.06, "highest_plasma_frequency_eV": 4.37, "resistivity_times_mean_free_path_along_best_axis_1e-16_ohm_m2": 15.0, "resistivity_times_mean_free_path_along_worst_axis_1e-16_ohm_m2": 26.7}, "structure": {"origin_choice": 2, "cell": {"a": 6.65, "c": 5.998}, "sites": [["Ru", "2a", 0.25, 0.25, 0], ["Bi", "8m", 0.0776, 0.9224, 0.2452]], "relaxed_in": "r²SCAN+rVV10", "starting_structure": "a calculated one, made by putting other elements into a structure from the Materials Project or the Crystallography Open Database and relaxing it with the learned potential PET-OMat"}, "ground_state": {"method": "r²SCAN+rVV10", "program": "dft", "energy_above_hull_meV_per_atom": 77, "magnetic_order": "none"}, "notes_on_the_results": {"notes": ["The plasma frequency is 3.06 eV in the ab plane and 4.37 along c, with a root mean square of 3.55. On their own k-mesh, these sums have 0.51 states per eV and atom at the Fermi level.", "The resistivity times λ is 26.7 × 10⁻¹⁶ Ω m² in the ab plane and 15.0 along c, with a harmonic mean of 21.2."]}, "run_times": {"this_property": ["r²SCAN+rVV10 single point with band energies, 9 runs (10 atoms, 180 k-points): from 8 s (bands at 42 k-points) to 49 s (bands at 1,320 k-points) on 16 vCPUs (AMD EPYC), summing to 3.0 min.", "BoltzTraP2, band interpolation and Boltzmann transport, 5 runs (10 atoms, 7 bands): from 4 s (42 irreducible k-points) to 21 s (1,320 irreducible k-points) on 4 vCPUs (AMD EPYC), summing to 44 s.", "Together these used 51 vCPU-minutes."]}}